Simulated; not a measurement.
{"formula": "URhIn", "space_group": "P-62m", "property": "plasma frequency and Fermi velocity", "method": {"name": "r²SCAN", "program": "Our DFT code and BoltzTraP2 26.3.1", "known_error": "In our tests on 28 metals, its plasma frequencies missed the measured ones by 13% in the median and were mostly too high, most of all in the magnets Fe and FeSn, at 1.7 and 2.6 times the measured."}, "notes": ["BoltzTraP2 interpolated the bands from 254 irreducible k-points. The sums over the Fermi surface are at 300 K, without spin–orbit coupling. The plasma frequency is Drude's, unscreened. All electrons are taken to have one mean free path λ, which isn't calculated. Correlations that make electrons heavier are left out.", "In reality an actinide's 5f bands are much changed by spin–orbit coupling and by correlation, which are left out, so these figures are only a rough guide wherever those bands reach the Fermi level.", "These are the figures of the magnetic order that is given, and can change much with that order.", "The remaining notes are on the crystal's structure and ground state.", "A partly filled 5f shell has several states in r²SCAN, and a calculation can end in one that is up to 0.1 eV per atom above the lowest, with another gap and another ranking of the magnetic orders. In our tests, r²SCAN's volumes for metals with moments on uranium ran from 4% too small to 7% too large.", "DFT can miss strong correlation in the 5f bands of uranium, so the real states at the Fermi level may be quite different.", "r²SCAN can give a metal moments that are too large, or that the real one lacks, and can choose the wrong order."], "caution": "The crystal's structure or ground state is in some doubt; see the notes after the results.", "structure": {"cell": {"a": 7.492, "c": 3.949}, "sites": [["U", "3f", 0.4144, 0, 0], ["Rh", "1a", 0, 0, 0], ["Rh", "2d", "1/3", "2/3", 0.5], ["In", "3g", 0.749, 0, 0.5]], "relaxed_in": "r²SCAN", "starting_structure": "a calculated one from the Materials Project"}, "values": {"plasma_frequency_eV": 1.48, "rms_fermi_velocity_1e5_m_per_s": 1.31, "resistivity_times_mean_free_path_1e-16_ohm_m2": 33.4, "lowest_plasma_frequency_eV": 1.37, "highest_plasma_frequency_eV": 1.67, "resistivity_times_mean_free_path_along_best_axis_1e-16_ohm_m2": 28.7, "resistivity_times_mean_free_path_along_worst_axis_1e-16_ohm_m2": 36.4}, "ground_state": {"method": "r²SCAN", "program": "our DFT code", "energy_above_hull_meV_per_atom": 20, "magnetic_order": "antiferromagnetic"}, "repeats": [{"of": "a sum over the Fermi surface", "report": ["Fermi surface at 300 K, on the structure that our DFT code relaxed, by BoltzTraP2 on VASP's bands in r²SCAN without spin–orbit coupling.", "The plasma frequency is 1.39 eV in the ab plane and 1.67 along c, with a root mean square of 1.49. The root-mean-square velocity is 1.32 × 10⁵ m/s. On its own k-mesh and at 300 K, this sum has 1.03 states per eV and atom at the Fermi level.", "With one mean free path for all electrons, the resistivity times that path is 36.2 × 10⁻¹⁶ Ω m² in the ab plane and 28.9 along c, with a harmonic mean of 33.4.", "Each run chooses its own uniform k-mesh, which here has 1,536 points, so part of any difference from another run may be the mesh's.", "In reality an actinide's 5f bands are much changed by spin–orbit coupling and by correlation, which are left out, so these figures are only a rough guide wherever those bands reach the Fermi level."], "run_times": {"this_calculation": ["BoltzTraP2, band interpolation and Boltzmann transport, 3 runs (18 atoms, 24 bands): from 5 s (40 irreducible k-points) to 5 s (254 irreducible k-points) on 4 vCPUs (AMD EPYC), summing to 15 s."]}}], "notes_on_the_results": {"notes": ["The plasma frequency is 1.37 eV in the ab plane and 1.67 along c, with a root mean square of 1.48. On their own k-mesh, these sums have 1.04 states per eV and atom at the Fermi level.", "The resistivity times λ is 36.4 × 10⁻¹⁶ Ω m² in the ab plane and 28.7 along c, with a harmonic mean of 33.4.", "The remaining notes are on the crystal's structure and ground state.", "The ground state's moments on uranium are the spins alone, without the orbital moments that spin–orbit coupling brings. The real moments on uranium, and their order, may be quite different, and in many such metals they vanish.", "In its magnetic order, a distortion strains the crystal by up to 0.3% and shifts atoms by up to 0.04 Å, which is averaged out in the structure that is given."]}, "run_times": {"this_property": ["Our DFT code, r²SCAN single point with band energies, 5 runs (18 atoms, 245 k-points, spin-polarised): from 2.5 min (bands at 40 k-points) to 8.7 min (bands at 254 k-points) on 16 vCPUs, summing to 31 min.", "BoltzTraP2, band interpolation and Boltzmann transport, 3 runs (18 atoms): from 5 s (24 bands, 40 irreducible k-points) to 6 s (24 bands, 254 irreducible k-points) on 4 vCPUs (Intel Xeon), summing to 16 s.", "Together these used 8.2 vCPU-hours."]}}